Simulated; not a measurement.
{"formula": "WS2", "space_group": "P6_3/mmc", "property": "point defect", "of": {"defect": "Ge on W's site"}, "method": {"name": "HSE06 supercell at one k-point, with the atoms relaxed from where r²SCAN+rVV10 left them after a search in PBEsol, and corrected for its size, with r²SCAN+rVV10's changes of energy in a larger supercell of 114 atoms", "program": "VASP 6.6.1, with our DFT code for the band gap and the permittivities, and pydefect 0.10.1 for the correction", "known_error": "This sort of defect wasn't checked systematically, but donors' levels deeper than 0.1 eV were 0.3 eV from measured ones on average, and anion vacancies' 0.5 eV; those tests had no larger supercell and no relaxation in the hybrid. This method failed a later check on impurities of many sorts, though it would have passed without the cases in Ge. It missed 11 of 52 measured levels, and we allowed at most a fifth. With each missed one put at a band edge, it was off by 17% of the gap on average, and a guess of mid-gap by 24%. That leaves out 54 more, which it hadn't settled or hadn't been run for. Of the 33 in hosts other than Ge it missed 2, and was off by 9%, against that guess's 24%."}, "notes": ["Charges from +2 to −2 were calculated, in a supercell of 54 atoms whose images lie 9.5 Å apart. There, at one mean-value k-point, away from Γ, VASP relaxed 19 defect structures with PBEsol, and then, with r²SCAN+rVV10, the best at each charge that the defect held. A relaxation stops, often at its first step in the second functional, once it is predicted to gain under 4 meV more in the first or 8 meV in the second, and that gain is counted. One that runs out of steps may have up to 50 meV left. The size correction (after Kumagai and Oba) uses a static permittivity of 5.4 to 13.3 by axis.", "Each charge's spin was chosen at a k-point that splits degenerate levels, and in PBEsol unless another came close there, so a higher one may be the true one. An electron that might trap itself beside it wasn't sought. Only the nearest neighbours are listed, so longer bonds may be left out.", "The remaining notes are on the crystal's structure and ground state.", "The gap in r²SCAN+rVV10 is typically 20 to 30% too narrow, by our tests."], "caution": "Some of these results are doubtful; see the notes after them.", "structure": {"cell": {"a": 3.17, "c": 12.492}, "sites": [["W", "2c", "1/3", "2/3", 0.25], ["S", "4f", "1/3", "2/3", 0.6249]], "relaxed_in": "r²SCAN+rVV10", "starting_structure": "a measured one from the Crystallography Open Database"}, "values": {"host_band_gap_eV": 1.59, "stable_charges": [0, -1, -2], "further_charges_may_be_stable": true, "transition_levels": [{"charges": "0/-1", "above_valence_band_eV": 0.32, "below_conduction_band_eV": 1.26}, {"charges": "-1/-2", "above_valence_band_eV": 0.98, "below_conduction_band_eV": 0.61}], "capture_of_a_carrier": {"charge_before": -2, "captures": "hole", "zero_phonon_line_eV": 0.98, "relaxation_energy_eV": 0.05, "mean_phonon_energy_meV": null, "huang_rhys_factor": null, "classical_barrier_to_nonradiative_capture_eV": null, "emission_peak_if_radiative_eV": 0.93, "emission_width_at_300_K_eV": 0.11}}, "ground_state": {"method": "r²SCAN+rVV10", "program": "our DFT code", "energy_above_hull_meV_per_atom": 0, "magnetic_order": "none"}, "notes_on_the_results": {"notes": ["VASP then relaxed the perfect cell and five of the defect's structures in HSE06, on the same lattice but without dispersion forces. The perfect cell's atoms moved by up to 0.02 Å, which gained 0.13 eV, and the defect's structures were given the same moves beforehand. The valence-band top is the perfect cell's highest level, moved by r²SCAN's step from its k-point to the true top. The gap of 1.59 eV is HSE06's by our DFT code on r²SCAN's structure, plus the 0.01 eV by which relaxing widened it at the cell's k-point. These values leave out spin–orbit coupling, which narrows the ground state's gap by 0.05 eV.", "With r²SCAN+rVV10, VASP also relaxed the states that are stable or nearly so in a larger supercell, of 114 atoms whose images lie 13.8 Å apart, and corrected them likewise. That changed their energies by +0.11 eV at +1, +0.16 eV at 0, +0.02 eV at −1 and −0.22 eV at −2. HSE06 wasn't run in that cell, and its energies at those charges are given the same changes. A still larger cell might move a level by up to as much again, either way.", "As the Fermi level rises through the gap, the defect's charge goes from 0 to −1, then −2. (0/−1) lies 0.32 eV above the valence-band top and 1.26 eV below the conduction-band bottom. (−1/−2) lies 0.98 eV above the valence-band top and 0.61 eV below the conduction-band bottom. No positive state was found to be stable in the gap (though the crossing (+1/0) lies only 0.28 eV inside the valence band).", "Counting from the valence-band top, the study from r²SCAN+rVV10's energies, in HSE06's gap of 1.58 eV on r²SCAN's structure, has (0/−1) at 0.34 eV; (−1/−2) at 0.91 eV.", "At a charge of 0, with two unpaired electrons and 88% of the atoms' spin on six W, it has 6 S at 2.41 Å, where W had 6 S at 2.40 Å. At a charge of −1, with one unpaired electron and 81% of the atoms' spin on four W, it has 6 S at 2.38 to 2.45 Å, where W had 6 S at 2.40 Å. At a charge of −2, it has 6 S at 2.39 Å, where W had 6 S at 2.40 Å.", "At a charge of +2 the run of a structure that isn't among the stable ones in r²SCAN didn't finish soundly, and is left out.", "The defect's own relaxation in HSE06 gained 0.01 eV at +1, 0.01 eV at 0, 0.01 eV at −1 and 0.01 eV at −2.", "At a charge of −2 the defect can capture a hole from the valence-band top, which frees 0.98 eV. The atoms then move, by 1.2 amu^½ Å in mass-weighted distance, and give 0.05 eV to phonons, so the emission peaks at 0.93 eV. They relax too little within the cell for the phonons' energy to be told from noise, but by a classical estimate the band is 0.11 eV wide at half its height at 300 K. As it came, that energy is 25 meV, for a Huang–Rhys factor of 1.8, which is only for information. The two states' parabolas cross 4.7 eV up, which is the classical barrier to capture without light. Any error in HSE06's gap passes into these energies. With so little relaxation the barrier can't be told from noise either. In our one test, HSE06 put the emission of C in GaN 0.6 eV too low.", "In r²SCAN another spin lay about as low at a charge of 0. The hybrid wasn't run with that spin, so such a charge may be more stable than it seems here.", "The functionals r²SCAN+rVV10, HSE06 and DD-RSH-CAM agree that this defect can turn negative (an acceptor level), and that it is stable at a charge of 0, −1 and −2. A level counts here however deep it is, and needn't dope the crystal. Further charges may be stable in HSE06 and DD-RSH-CAM. Of the levels that can be compared, (−1/−2) differs most: r²SCAN+rVV10, HSE06 and DD-RSH-CAM put it 58%, 62% and 62% of the way up their gaps, and differ by 4% of the gap. These results aren't independent: each hybrid starts from r²SCAN+rVV10's structures and spins and tries no other charge, and r²SCAN+rVV10 takes HSE06's band edges.", "Across a series of dopants on W's site in this crystal, r²SCAN+rVV10, HSE06 and DD-RSH-CAM agree on the trend of the levels that all three give as values. Among 7 dopants, 22 pairs of those levels have the same charges and lie at least 5% of the gap apart in some functional, and all three put 22 of these pairs in the same order. That leaves out any level that one of them doesn't settle, on which they may agree less. On whether a dopant can turn positive, negative, both or neither anywhere in the gap, they agree for 7 of the 7 whose stable charges all three give."]}, "run_times": {"this_property": ["Our DFT code, r²SCAN single point, 2 runs (6 atoms): 5 s (98 k-points) and 5 s (432 k-points) on 4 vCPUs (AMD EPYC).", "Our DFT code, r²SCAN single point with band energies, 4 runs (6 atoms): from 4 s (98 k-points, bands at 7 k-points) to 5 s (98 k-points, bands at 21 k-points) on 4 vCPUs (AMD EPYC), summing to 18 s.", "Our DFT code, HSE06 single point with band energies (6 atoms, 243 k-points, bands at 4 k-points): 33 s on 16 vCPUs (AMD EPYC).", "Our DFT code, r²SCAN DFPT Γ-point phonons, permittivity and Born charges with their ground state (6 atoms, 243 k-points, further k-points of its own for the field's response): 18 s on 16 vCPUs (AMD EPYC).", "pydefect, finite-size charge corrections, 27 runs: 2 s each on 4 vCPUs (Intel Xeon), summing to 54 s.", "Its runs, timed or not, include those on the perfect crystal, and the semilocal search for the defect's structures."]}}